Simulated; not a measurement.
{"formula": "PrPt", "space_group": "Pnma", "property": "relaxed structure and ground state", "method": {"name": "PBE0", "program": "our DFT code", "in_general": "The crystal is relaxed with density functional theory in our DFT code, a plane-wave PAW code, using PBE0, a hybrid functional with a quarter of exact exchange, with spin. DFT starts from a learned potential's guess (PET-MAD or PET-OMat) where that lies near the starting structure, and from the starting structure too where the guess goes far. A few collinear magnetic orders are tried wherever a moment survives, and the relaxation keeps the starting symmetry unless such an order lowers it. All this is at 0 K, for perfectly ordered crystals, without zero-point energy, spin–orbit coupling, a Hubbard U or long-range dispersion forces. Here r²SCAN relaxes each crystal first and searches its magnetic orders. PBE0 then relaxes it again on a coarser k-mesh, and its energy is corrected to the usual mesh by the change that r²SCAN shows between the two. In HSE06, where we tested it, that leaves an error of about 2 meV per atom in an insulator, and up to 20 in a metal. Where both functionals give a crystal no moments and a gap of over 0.15 eV, and r²SCAN shows that the coarser mesh displaces its structure, that is corrected in the same way.", "caveats": ["Holding 4f in the core can leave false steps in formation energy against La and Lu, which keep it in the valence. We haven't measured them in PBE0. A frozen 4f shell overstates the lanthanides' contraction. In our r²SCAN tests against measured cells, insulators' volumes were typically 2% too large with Pr or Nd and 1 to 2% too small with Dy to Tm, against 0.5% too large with Y, La or Lu.", "Our PAW files hold the 4f electrons of Pr in the core, as those of a trivalent ion, so its 4f moments and levels are left out unless a method treats that shell by name."]}, "notes": ["Pr is calculated as trivalent, with its 4f electrons held in the core, so their moment and levels are left out. Its PAW file is pslibrary's, regenerated by Quantum ESPRESSO 7.5's atomic code with an added f projector that was set by agreement with VASP.", "Holding 4f in the core can leave false steps in formation energy against La and Lu, which keep it in the valence. We haven't measured them in PBE0. A frozen 4f shell overstates the lanthanides' contraction. In our r²SCAN tests against measured cells, insulators' volumes were typically 2% too large with Pr or Nd and 1 to 2% too small with Dy to Tm, against 0.5% too large with Y, La or Lu.", "PBE0 began from r²SCAN's result, and ran on a coarser k-mesh. Its energy is corrected to the usual mesh by the change that r²SCAN shows between the two, which in a metal leaves it uncertain by 5 to 20 meV per atom."], "structure": {"cell": {"a": 7.355, "b": 4.691, "c": 5.722}, "sites": [["Pr", "4c", 0.1826, 0.25, 0.1392], ["Pt", "4c", 0.0419, 0.25, 0.65]], "relaxed_in": "PBE0", "starting_structure": "a calculated one from the Materials Project", "before_relaxation": {"space_group": "Pnma", "cell": {"a": 7.418, "b": 4.619, "c": 5.744}, "sites": [["Pr", "4c", 0.1831, 0.25, 0.1381], ["Pt", "4c", 0.0444, 0.25, 0.6525]]}}, "values": {"volume_Å3_per_atom": 24.68, "density_g_per_cm3": 11.3, "formation_energy_eV_per_atom": -1.247, "band_gap_eV": 0.0, "magnetic_order_without_4f_moments": "none"}, "notes_on_the_results": {"notes": ["Relaxed PrPt: space group Pnma, 8 atoms in the primitive cell, 24.68 Å³ per atom, 11.30 g/cm³", "Neighbours: Pr has 7 Pt at 2.98 to 3.12 Å and 8 Pr (4 at 3.83, 2 at 3.89 and 2 at 3.91 Å). Pt has 2 Pt at 2.97 Å and 7 Pr at 2.98 to 3.12 Å.", "Formation energy: −1.247 eV per atom, from double hcp Pr (space group P6_3/mmc; another order or stacking of that metal may lie slightly lower) and fcc Pt (space group Fm-3m, ferromagnetic in the lowest state that our search found in PBE0, unlike the real metal).", "Magnetism: no moments. Pr's 4f moment is left out, since its 4f electrons are held in the core. No lower state with moments came from a search in r²SCAN, or from a start with high spins in PBE0.", "r²SCAN had relaxed the crystal to 24.63 Å³ per atom.", "Band gap (PBE0): none, so it is a metal."]}, "run_times": {"this_calculation": ["Our DFT code, r²SCAN single point, 7 runs (8 atoms): from 4 s (90 k-points) to 28 s (480 k-points) on 4 vCPUs (AMD EPYC), summing to 1.9 min.", "Our DFT code, r²SCAN relaxation, 2 runs (8 atoms, 5 steps): 8 s (200 k-points) and 14 s (480 k-points) on 16 vCPUs (AMD EPYC).", "Our DFT code, PBE0 single point, 3 runs (8 atoms, 90 k-points): from 99 s to 11 min (spin-polarised) on 16 vCPUs, summing to 20 min.", "Our DFT code, PBE0 relaxation (8 atoms, 90 k-points, 5 steps): 11 min on 16 vCPUs (Intel Xeon).", "Together these used 8.7 vCPU-hours."]}}